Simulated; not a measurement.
{"material": "amorphous SiO₂/largely crystalline HfO₂ with an oxide layer of 75% Ga and 25% Sc", "family": "dipole layers between amorphous silica and largely crystalline hafnia", "design": {"dopant": "Sc", "codopant": "Ga", "share": 75}, "added_cations_1e14_per_cm2": {"Ga": 5.44, "Sc": 1.81}, "method": "Learned potentials made this structure. NEP89 quenched the two films, and PET-MAD relaxed them, and then, with every mass set to 25 u, melted the middle of the stack at 5000 K, held it at 3200 K for 4.5 ps, cooled it to 1400 K in 9 ps and then to 100 K, and relaxed it. r²SCAN at 500 eV (PAW, Γ point, dipole correction) then relaxed it for up to 12 steps, towards 0.12 eV/Å. Atoms tagged 0 stayed where the potentials put them, and those tagged 2 moved as one body. The undoped stacks' and crystalline oxides' values were calculated beforehand in the DFT code, with the same PAW files. A threshold shift is the vacuum step of a blank, which is the same stack with a layer of HfO₂, less this stack's.", "check_against_measurements": "This method missed its check: for six elements, differences between mean shifts were 0.32 V off, where 0.25 was allowed and predicting no change gives 0.44. That supports a large change's direction, and not its size. The other quantities are unchecked. No measured shift was compared for Ga. Measured with Sc alone, in other stacks: −0.05 V for a whole film of its oxide, with fixed charge taken out (Adachi et al., ECS Transactions 11(4), 157, 2007).", "limits": "There is no silicon channel, gate metal or fixed charge, and the layer was put at the interface by hand. The potentials have no explicit long-range electrostatics. PET-MAD's energies favour large dipoles more than r²SCAN's do, so it probably exaggerates differences between layers. The slab's free faces can set its gap. The melt's height is fixed by an assumed volume for each oxide, which the added thickness mostly repeats.", "note": "This is one small glass. Its step scatters from glass to glass by 0.6 to 1.2 V, depending on the layer, so only the mean of many is a prediction. A state's shares are as the DFT code divides it among the atoms, and another division would give other shares.", "zero_of_the_shifts": "The blank only adds HfO₂ to HfO₂, which should shift nothing, yet its vacuum step lies 0.26 ± 0.05 V from that of the stack with no layer, for an unknown cause. So the zero of these shifts is unsure by about that much, and those from the blank were mostly more negative than the measured ones.", "threshold_shift_of_all_cells_V": {"mean": 0.043, "standard_error": 0.068, "cells": 127, "mean_from_the_stack_with_no_layer": 0.308}, "r2SCAN": {"vacuum_step_hafnia_less_silica_eV": -2.619, "slab_gap_eV": 3.888, "highest_filled_state_shares": {"O": 0.95, "Si": 0.02, "Hf": 0.0, "Ga": 0.03, "Sc": 0.0}, "lowest_empty_state_shares": {"O": 0.46, "Si": 0.01, "Hf": 0.48, "Ga": 0.04, "Sc": 0.01}, "threshold_shift_V": 0.761, "largest_force_left_eV_per_angstrom": 0.12, "dopants": {"Ga": {"effective_coordination_number": 4.22, "oxygen_bond_angstrom": 1.871, "share_of_its_oxygens_on_Si": 0.24, "share_of_its_oxygens_on_Hf": 0.76}, "Sc": {"effective_coordination_number": 4.69, "oxygen_bond_angstrom": 2.058, "share_of_its_oxygens_on_Si": 0.4, "share_of_its_oxygens_on_Hf": 0.7}}, "Si_O_Si_bridges": 43, "oxygens_on_one_Si": 10, "O_O_bonds": 0}, "structure_from_the_learned_potentials": {"cell_angstrom": [10.5, 10.5, 29.0], "elements": "O O Si O Si O O O O O Si Si O O O O O O O Si O O Si O O O O O Si O O O O Si O Si O Si O O Si O O O Si O O O Si O Si Si Si Si Si O O O O O O O O O Si Si Si Si O Si O Si Hf O O O Hf Hf O O O O O O Hf Hf O O O O O O O O O O O O O O O Hf Hf O O Hf Hf O O Hf Hf O O O Hf O O Hf Hf Hf O Hf O O O O O Hf O O Hf Hf O Hf O O O O Hf Hf O O Hf Hf O Ga O Ga O O Ga O O Sc Ga Sc O O O Ga O Ga O O", "tags": "00010011011110000011101100110101000001010110010010111111110011111000000011221221212122212111122122222211211112222122112211212112221121111212111211111111111111111111", "positions_angstrom": [[3.497, 2.172, 6.392], [4.709, 10.22, 8.719], [0.591, 2.062, 8.754], [7.424, 2.571, 9.383], [2.102, 1.363, 6.402], [1.678, 7.81, 5.294], [0.877, 2.121, 10.341], [2.872, 3.644, 11.316], [9.574, 1.588, 8.41], [8.471, 0.622, 10.708], [6.816, 3.974, 9.858], [9.115, 5.43, 11.549], [5.473, 3.75, 10.738], [1.025, 2.388, 5.736], [9.637, 4.157, 6.485], [4.038, 8.484, 5.946], [7.383, 0.137, 8.361], [5.687, 0.768, 6.552], [4.611, 8.475, 10.75], [4.236, 4.548, 11.431], [10.054, 6.118, 10.42], [10.448, 8.305, 9.027], [4.647, 0.987, 9.728], [7.871, 4.713, 10.821], [1.365, 6.654, 7.674], [8.922, 6.267, 8.105], [8.173, 7.9, 10.189], [2.288, 7.766, 9.949], [2.509, 8.99, 6.052], [9.067, 9.302, 12.402], [2.26, 10.498, 5.527], [3.245, 1.179, 10.471], [4.19, 7.248, 8.323], [8.236, 1.189, 9.229], [9.948, 6.637, 5.759], [6.011, 10.142, 7.693], [7.526, 5.428, 6.065], [3.853, 7.348, 9.918], [5.747, 3.474, 6.467], [5.026, 8.139, 15.77], [4.978, 2.168, 7.006], [8.5, 6.669, 12.47], [9.996, 4.394, 12.368], [4.911, 2.234, 8.649], [9.001, 5.64, 6.613], [6.649, 8.676, 12.195], [5.216, 6.1, 6.427], [1.629, 1.094, 7.95], [0.649, 1.373, 13.705], [0.963, 3.523, 8.114], [5.341, 9.523, 11.738], [9.373, 7.154, 9.375], [6.648, 8.226, 15.993], [2.232, 2.161, 11.242], [8.108, 8.124, 11.819], [4.043, 5.901, 10.573], [4.564, 4.837, 12.965], [1.957, 1.631, 12.762], [6.573, 4.87, 8.52], [2.074, 9.091, 7.605], [4.534, 9.879, 13.074], [5.641, 0.433, 10.915], [9.945, 1.288, 12.678], [6.403, 10.424, 18.015], [8.676, 0.394, 12.294], [6.244, 4.941, 6.912], [4.938, 7.596, 6.954], [1.471, 7.997, 8.6], [6.199, 8.6, 7.227], [1.042, 6.544, 6.075], [1.518, 5.007, 5.792], [0.704, 3.779, 6.511], [1.153, 6.599, 17.934], [4.641, 5.398, 15.897], [6.349, 6.564, 21.891], [9.849, 4.041, 21.701], [7.788, 1.254, 18.273], [8.098, 5.449, 22.183], [8.094, 9.328, 23.637], [8.23, 0.068, 19.93], [6.349, 4.04, 21.699], [4.399, 8.134, 18.991], [2.848, 6.563, 21.892], [1.518, 7.94, 16.521], [4.598, 5.45, 22.183], [1.097, 0.201, 22.169], [8.102, 6.889, 23.703], [6.051, 5.309, 18.016], [9.848, 1.32, 21.883], [6.638, 7.884, 17.637], [9.714, 7.222, 18.19], [1.296, 2.795, 19.728], [3.821, 2.985, 18.136], [4.596, 9.329, 23.641], [4.598, 6.888, 23.706], [0.942, 10.462, 20.122], [6.345, 9.292, 21.687], [4.596, 4.075, 23.652], [9.848, 6.566, 21.881], [4.596, 1.633, 23.698], [9.848, 9.295, 21.685], [6.349, 8.038, 23.273], [5.506, 3.668, 16.549], [6.898, 3.909, 15.222], [2.848, 9.29, 21.687], [1.209, 9.861, 16.411], [10.117, 4.05, 19.571], [9.574, 2.363, 18.593], [1.1, 5.372, 20.039], [1.097, 5.449, 22.182], [9.848, 8.037, 23.268], [1.099, 4.075, 23.654], [1.098, 1.632, 23.7], [8.104, 5.044, 19.965], [2.848, 8.038, 23.274], [2.847, 1.316, 21.881], [0.487, 2.745, 14.615], [3.096, 1.798, 16.679], [9.848, 2.782, 23.281], [6.348, 2.782, 23.279], [3.652, 3.169, 15.422], [9.813, 8.952, 19.542], [8.097, 4.075, 23.655], [10.183, 10.136, 17.871], [2.846, 4.039, 21.698], [8.49, 1.72, 16.331], [4.626, 4.901, 20.142], [4.596, 0.2, 22.167], [1.093, 6.888, 23.703], [6.348, 1.316, 21.885], [7.902, 6.384, 18.348], [2.856, 4.202, 19.472], [8.098, 1.633, 23.701], [2.91, 9.382, 19.6], [4.605, 10.422, 20.114], [2.434, 0.13, 18.074], [2.983, 5.791, 18.158], [1.096, 9.328, 23.64], [9.99, 3.26, 16.469], [8.098, 0.203, 22.168], [7.937, 7.961, 19.78], [1.296, 8.057, 19.366], [6.192, 9.159, 19.467], [2.848, 2.782, 23.277], [8.545, 4.728, 17.308], [6.288, 4.2, 19.7], [7.491, 0.891, 13.292], [8.023, 5.284, 15.447], [6.579, 2.79, 18.55], [0.542, 4.553, 17.733], [7.279, 1.069, 15.073], [0.566, 0.095, 14.698], [6.985, 9.676, 15.39], [4.813, 10.054, 14.937], [0.753, 1.241, 18.781], [4.634, 6.731, 17.399], [9.744, 4.833, 15.145], [3.034, 0.054, 15.652], [5.581, 1.512, 15.8], [0.506, 4.532, 13.815], [1.924, 5.439, 14.329], [3.587, 4.828, 14.465], [7.634, 7.034, 15.53], [1.101, 1.914, 16.962]]}, "structure_after_r2SCAN": {"cell_angstrom": [10.5, 10.5, 29.0], "elements": "O O Si O Si O O O O O Si Si O O O O O O O Si O O Si O O O O O Si O O O O Si O Si O Si O O Si O O O Si O O O Si O Si Si Si Si Si O O O O O O O O O Si Si Si Si O Si O Si Hf O O O Hf Hf O O O O O O Hf Hf O O O O O O O O O O O O O O O Hf Hf O O Hf Hf O O Hf Hf O O O Hf O O Hf Hf Hf O Hf O O O O O Hf O O Hf Hf O Hf O O O O Hf Hf O O Hf Hf O Ga O Ga O O Ga O O Sc Ga Sc O O O Ga O Ga O O", "tags": "00010011011110000011101100110101000001010110010010111111110011111000000011221221212122212111122122222211211112222122112211212112221121111212111211111111111111111111", "positions_angstrom": [[3.497, 2.172, 6.392], [4.709, 10.22, 8.719], [0.591, 2.062, 8.754], [7.43, 2.566, 9.401], [2.102, 1.363, 6.402], [1.678, 7.81, 5.294], [0.908, 2.142, 10.339], [2.914, 3.65, 11.366], [9.574, 1.588, 8.41], [8.513, 0.611, 10.701], [6.835, 3.979, 9.852], [9.143, 5.426, 11.54], [5.491, 3.748, 10.718], [1.025, 2.388, 5.736], [9.637, 4.157, 6.485], [4.038, 8.484, 5.946], [7.383, 0.137, 8.361], [5.687, 0.768, 6.552], [4.636, 8.457, 10.744], [4.28, 4.562, 11.42], [10.073, 6.124, 10.415], [10.448, 8.305, 9.027], [4.67, 0.988, 9.717], [7.895, 4.712, 10.818], [1.365, 6.654, 7.674], [8.922, 6.267, 8.105], [8.181, 7.886, 10.192], [2.292, 7.774, 9.952], [2.509, 8.99, 6.052], [9.099, 9.288, 12.4], [2.26, 10.498, 5.527], [3.277, 1.182, 10.46], [4.19, 7.248, 8.323], [8.236, 1.189, 9.229], [9.948, 6.637, 5.759], [6.011, 10.142, 7.693], [7.526, 5.428, 6.065], [3.851, 7.345, 9.909], [5.747, 3.474, 6.467], [5.313, 8.189, 15.723], [4.978, 2.168, 7.006], [8.524, 6.66, 12.473], [10.04, 4.402, 12.361], [4.911, 2.234, 8.649], [9.001, 5.64, 6.613], [6.679, 8.675, 12.196], [5.216, 6.1, 6.427], [1.629, 1.094, 7.95], [0.756, 1.359, 13.681], [0.963, 3.523, 8.114], [5.374, 9.514, 11.705], [9.382, 7.151, 9.366], [6.924, 8.302, 15.984], [2.275, 2.171, 11.218], [8.135, 8.114, 11.814], [4.034, 5.898, 10.56], [4.703, 4.889, 12.923], [2.036, 1.593, 12.721], [6.573, 4.87, 8.52], [2.074, 9.091, 7.605], [4.583, 9.879, 13.05], [5.677, 0.427, 10.895], [10.012, 1.244, 12.706], [6.715, 10.497, 17.982], [8.733, 0.385, 12.28], [6.244, 4.941, 6.912], [4.938, 7.596, 6.954], [1.471, 7.997, 8.6], [6.199, 8.6, 7.227], [1.042, 6.544, 6.075], [1.518, 5.007, 5.792], [0.704, 3.779, 6.511], [1.45, 6.664, 17.914], [4.849, 5.441, 15.858], [6.678, 6.621, 21.839], [10.178, 4.098, 21.649], [8.098, 1.32, 18.241], [8.427, 5.506, 22.131], [8.423, 9.385, 23.585], [8.552, 0.133, 19.893], [6.677, 4.096, 21.648], [4.684, 8.206, 18.94], [3.177, 6.62, 21.841], [1.886, 7.987, 16.512], [4.926, 5.506, 22.131], [1.426, 0.258, 22.117], [8.43, 6.946, 23.651], [6.347, 5.381, 17.944], [10.176, 1.377, 21.831], [6.894, 7.974, 17.626], [10.02, 7.32, 18.124], [1.62, 2.863, 19.659], [4.136, 3.061, 18.071], [4.924, 9.386, 23.589], [4.927, 6.945, 23.654], [1.26, 10.541, 20.076], [6.674, 9.349, 21.636], [4.925, 4.132, 23.6], [10.177, 6.623, 21.829], [4.925, 1.69, 23.646], [10.177, 9.352, 21.634], [6.678, 8.095, 23.222], [5.759, 3.731, 16.491], [7.148, 3.974, 15.167], [3.177, 9.346, 21.635], [1.504, 9.894, 16.366], [10.435, 4.115, 19.511], [9.88, 2.424, 18.559], [1.419, 5.426, 19.998], [1.426, 5.506, 22.13], [10.177, 8.094, 23.216], [1.428, 4.132, 23.602], [1.426, 1.689, 23.648], [8.426, 5.133, 19.9], [3.177, 8.095, 23.222], [3.176, 1.373, 21.83], [0.617, 2.758, 14.549], [3.399, 1.842, 16.625], [10.177, 2.839, 23.229], [6.676, 2.838, 23.228], [3.888, 3.21, 15.357], [10.124, 9.018, 19.492], [8.425, 4.132, 23.604], [10.491, 10.215, 17.835], [3.175, 4.096, 21.646], [8.742, 1.795, 16.291], [4.958, 4.978, 20.092], [4.925, 0.257, 22.116], [1.422, 6.945, 23.652], [6.676, 1.373, 21.833], [8.208, 6.473, 18.254], [3.187, 4.26, 19.422], [8.426, 1.69, 23.65], [3.216, 9.449, 19.548], [4.914, 10.485, 20.063], [2.724, 0.184, 18.022], [3.281, 5.857, 18.142], [1.425, 9.384, 23.588], [10.252, 3.327, 16.417], [8.426, 0.26, 22.116], [8.245, 8.019, 19.727], [1.6, 8.116, 19.355], [6.493, 9.22, 19.416], [3.176, 2.839, 23.226], [8.828, 4.787, 17.258], [6.617, 4.295, 19.625], [7.55, 0.911, 13.276], [8.286, 5.337, 15.383], [6.901, 2.856, 18.525], [0.812, 4.642, 17.687], [7.499, 1.156, 15.062], [0.758, 0.1, 14.696], [7.261, 9.747, 15.385], [5.061, 10.082, 14.86], [1.074, 1.309, 18.713], [4.911, 6.79, 17.348], [10.002, 4.899, 15.104], [3.306, 0.093, 15.614], [5.811, 1.585, 15.821], [0.676, 4.544, 13.714], [2.089, 5.419, 14.286], [3.769, 4.869, 14.438], [7.932, 7.09, 15.612], [1.404, 2.007, 16.9]]}, "run_times": ["melt and quench of 2 cells with the learned potential PET-MAD, 64 runs (164 atoms): 2,055 to 5,384 s each on 4 vCPUs (AMD EPYC, Intel Xeon).", "r²SCAN relaxation, 128 runs (164 atoms): 103 to 858 s each on 16 vCPUs (AMD EPYC, Intel Xeon).", "HSE06 single point, 4 runs (164 atoms): 388 to 704 s each on 16 vCPUs (AMD EPYC, Intel Xeon)."]}